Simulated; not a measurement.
{"formula": "PdTeI2", "space_group": "P-1", "property": "electronic permittivity and Born charges", "method": {"name": "HSE06 perturbation theory, with the ions held, on the structure from r²SCAN+rVV10", "program": "dft", "known_error": "In our tests of HSE06 on 19 crystals without moments, the electronic permittivity was typically 2% from the measured one, and at worst 35% too low."}, "notes": ["The structure's stability wasn't tested in HSE06.", "The values leave out spin–orbit coupling."], "caution": "Some of these results are doubtful; see the notes after them.", "values": {"electronic_permittivity": null, "refractive_index": null, "principal_refractive_indices": null, "birefringence": null, "reflectance_below_the_gap": null, "electronic_polarisability_Å3_per_formula_unit": null, "electronic_permittivity_tensor": null, "born_charges_e": null}, "structure": {"cell": {"a": 4.151, "b": 7.009, "c": 9.319, "alpha": 68, "beta": 84.76, "gamma": 86.71}, "sites": [["Pd", "2i", 0.2443, 0.2552, 0.4865], ["Te", "2i", 0.309, 0.9912, 0.3498], ["I", "2i", 0.1869, 0.4607, 0.6883], ["I", "2i", 0.2764, 0.7934, 0.9214]], "relaxed_in": "r²SCAN+rVV10", "starting_structure": "a calculated one from the Materials Project"}, "ground_state": {"method": "r²SCAN+rVV10", "program": "dft", "energy_above_hull_meV_per_atom": 6, "magnetic_order": "none"}, "notes_on_the_results": {"notes": ["The numbers that follow are only as calculated, and are too unsure to count as results. The response to a field didn't converge with the k-points of our usual mesh, and no finer one was run. The DFT code puts the error of ε∞ at 3.1.", "Electronic permittivity ε∞, with the ions held: principal values of 9.22, 12.32 and 17.34, with a mean of 12.96. Well below the gap and above the vibrations, the mean gives a refractive index of 3.600, and the birefringence is 1.127. Light that passes straight through the layers has indices of 3.400 and 3.927, which differ by 0.527.", "Born charges in e, as means over directions: Pd +0.45 (principal values −0.32, −0.08 and +1.76), Te +3.12 (principal values +1.01, +2.33 and +6.02), I1 −1.87 (principal values −2.86, −2.20 and −0.54), I2 −1.71 (principal values −3.17, −1.25 and −0.69).", "Where the gap without exact exchange is narrow or closed, as it is here, HSE06's electronic permittivity can be far off.", "The remaining notes are on the crystal's structure and ground state.", "In r²SCAN+rVV10, a gap as narrow as this crystal's is often half the real one, or less."]}, "run_times": {"this_property": ["HSE06 single point (8 atoms, 36 k-points): 18 s on 16 vCPUs (Intel Xeon).", "HSE06 DFPT permittivity and Born charges with their ground state (8 atoms, 36 k-points, 96-point k-mesh for the field's response in a reduced basis, 12-point k-mesh for the exact exchange in that response): 26 min on 32 vCPUs (AMD EPYC).", "Together these used 14 vCPU-hours."]}}